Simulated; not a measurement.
{"material": "amorphous Ge₃₇Te₅₆Se₇", "family": "selector and phase-change alloys", "design": {"base": "Te", "second": "Ge", "second_percent": 37, "third": "Se", "third_percent": 7, "fourth": null, "fourth_percent": 0}, "nominal_atomic_percent": {"Ge": 37.0, "Se": 7.0, "Te": 56.0}, "method": "One cell of this glass, which learned potentials quenched from the melt and DFT then relaxed. One cell's values scatter about the glass's. The melts were cooled under a load, which was chosen to bring six trial glasses near their measured densities. So fast a quench leaves more disorder than a real glass has, and the composition may really crystallise or unmix. VASP then calculated the cells in r²SCAN+rVV10 at one k-point, without spin. A cell counts as relaxed if no force is over 0.15 eV/Å. A learned potential proposes how the ions follow a strain or a field, and directions in which it slides are pinned. That can leave one cell's modulus a fifth too high. The moduli are Voigt's averages, an upper bound. Neighbours are counted within 0.4 Å of the sum of their covalent radii but not across four-membered rings, and their means are over the atoms. The mean bond length averages each kind of bond's median. The formation energy is from the elements' crystals and molecules, whose runs had their own cutoff and k-meshes, with no correction. The electrons' responses are plain r²SCAN's. The spectrum is of independent electrons on a finer mesh, with the empty bands raised by HSE06's shift. Tauc's line is fitted where α is 100,000 to 400,000 per cm. The index is at 1550 nm, from that spectrum alone. The index leaves out the defects' absorption, below the Tauc gap or under 0.25 eV in r²SCAN. A nearly gapless cell's index can be a fifth from the others'.", "check_against_measurements": {"summary": "Against measurements on chalcogenide films and glasses, this method's mean error, and its root-mean-square error in a change, were: density 3% low and 4% (32 cases, and 1 with no value); Young's modulus 14% low and 20% (32 cases); index 7% high and 11% (18 cases); dielectric constant κ 4% high and 24% (8 cases, and 2 with no value); Tauc gap 22% low and 29% (27 cases). Over amorphous materials of all sorts, they were 1% high and 2% for 50 bond lengths, and 1% high and 13% for 53 coordination numbers. Between like materials the Tauc gap did no better than predicting no change. There were too few cases to judge dielectric constant κ. No formation energy or thermal conductivity was compared.", "properties": {"density": {"bar": "met", "least_change_taken_as_resolved": "10%"}, "Young's modulus": {"bar": "missed, with an error in a change of 20%, against a bar of 13% and 44% for predicting no change", "least_change_taken_as_resolved": "22%"}, "refractive index": {"bar": "missed, with an error in a change of 11%, against a bar of 3.5% and 22% for predicting no change", "least_change_taken_as_resolved": "13%"}, "mean bond length": {"bar": "missed, with an error in a change of 2.7% among films, against a bar of 2% and 22% for predicting no change", "least_change_taken_as_resolved": "4%"}, "mean coordination number": {"bar": "missed, with an error in a change of 13% (15% among films), against a bar of 10% and 69% for predicting no change", "least_change_taken_as_resolved": "17%"}}, "failed": {"Tauc gap, between like materials": "an error in a change of 29%, against a bar of 9% and 24% for predicting no change"}}, "atoms_in_the_cell": {"Ge": 37, "Se": 7, "Te": 56}, "density_g_per_cm3": 5.313, "youngs_modulus_gpa": 23.777, "mean_coordination": 2.78, "mean_bond_length_angstrom": 2.649, "formation_energy_ev_per_atom": 0.032, "static_dielectric_constant": 23.727, "refractive_index": 4.272, "tauc_gap_ev": 0.59, "bulk_modulus_gpa": 17.384, "shear_modulus_gpa": 9.346, "electronic_dielectric_constant": 13.999, "hse06_gap_between_levels_at_gamma_ev": 0.755, "failures": [], "structure_from_the_learned_potential": {"cubic_cell_side_angstrom": 14.775, "positions_angstrom": {"Ge": [[5.623, 1.158, 5.821], [11.679, 11.669, 14.649], [6.902, 3.562, 13.409], [5.802, 14.606, 12.542], [14.736, 13.539, 9.54], [4.573, 12.639, 1.097], [9.294, 0.955, 13.313], [5.751, 12.414, 9.636], [9.194, 7.965, 3.914], [9.169, 11.898, 9.506], [11.92, 4.5, 12.302], [10.617, 0.356, 3.951], [12.212, 13.21, 4.173], [11.52, 11.711, 10.709], [5.821, 5.414, 2.442], [0.233, 4.222, 7.199], [3.025, 1.64, 9.268], [0.822, 3.26, 2.049], [4.425, 6.597, 13.512], [6.218, 9.357, 2.033], [9.109, 11.574, 3.303], [10.567, 5.692, 7.018], [6.945, 4.726, 5.482], [12.712, 3.844, 4.038], [2.935, 4.649, 4.889], [10.579, 8.12, 9.908], [14.521, 2.236, 11.117], [1.023, 14.386, 2.472], [1.761, 8.36, 12.038], [12.08, 13.867, 11.843], [2.025, 4.991, 10.574], [13.076, 9.728, 3.279], [4.28, 8.031, 10.181], [2.159, 10.402, 3.007], [13.729, 10.431, 10.634], [3.142, 14.738, 3.901], [0.119, 6.502, 3.074]], "Se": [[1.92, 6.317, 13.228], [7.24, 11.018, 10.89], [8.338, 2.39, 0.183], [3.913, 9.444, 12.088], [8.484, 6.563, 6.034], [0.296, 8.747, 1.999], [13.448, 3.006, 13.506]], "Te": [[13.307, 12.219, 1.946], [11.689, 3.341, 6.564], [8.523, 14.075, 2.734], [14.097, 4.7, 9.856], [0.345, 2.399, 4.478], [5.856, 8.734, 8.284], [4.703, 12.6, 3.692], [10.009, 2.689, 11.469], [3.946, 13.308, 11.28], [9.635, 1.205, 6.227], [2.326, 2.503, 11.813], [3.405, 14.756, 6.566], [6.578, 11.211, 0.247], [11.691, 6.592, 3.581], [9.56, 9.653, 8.102], [9.772, 5.663, 9.496], [4.78, 4.086, 14.748], [12.359, 12.995, 8.502], [14.496, 13.191, 5.464], [14.657, 14.036, 12.127], [13.627, 4.688, 0.948], [8.079, 5.812, 12.703], [1.15, 11.249, 9.286], [1.747, 1.405, 0.598], [11.449, 2.193, 2.38], [4.898, 1.896, 3.429], [8.194, 13.51, 12.453], [5.122, 5.702, 10.966], [7.147, 14.474, 8.773], [14.603, 9.771, 13.034], [11.897, 7.545, 13.87], [7.134, 10.18, 4.394], [10.282, 5.215, 14.507], [3.812, 8.512, 1.898], [4.631, 11.099, 7.66], [7.442, 13.94, 5.985], [11.275, 0.703, 9.903], [2.84, 4.076, 7.981], [0.431, 1.111, 8.503], [5.198, 0.263, 0.25], [1.094, 6.552, 5.713], [11.459, 14.551, 14.335], [1.76, 7.827, 9.426], [13.165, 8.124, 9.491], [9.899, 10.207, 1.223], [5.052, 6.45, 5.083], [6.579, 3.016, 7.438], [10.769, 11.363, 5.292], [2.449, 5.31, 2.202], [7.754, 7.24, 1.653], [12.253, 7.483, 6.179], [14.575, 10.413, 5.529], [1.994, 12.237, 0.815], [6.176, 2.119, 11.323], [7.856, 3.749, 3.287], [10.035, 8.913, 12.379]]}}, "structure_relaxed_by_dft": {"cubic_cell_side_angstrom": 14.807, "positions_angstrom": {"Ge": [[5.665, 1.084, 5.794], [11.812, 11.575, 14.8], [6.896, 3.663, 13.41], [5.742, 14.737, 12.547], [14.696, 13.672, 9.602], [4.451, 12.6, 0.81], [9.176, 0.809, 13.444], [5.636, 12.575, 9.543], [9.126, 7.858, 3.992], [9.052, 11.624, 9.402], [11.893, 4.415, 12.537], [10.775, 0.252, 3.923], [12.343, 13.119, 4.301], [11.48, 11.692, 10.575], [5.799, 5.273, 2.503], [0.27, 4.502, 7.571], [3.043, 1.709, 9.458], [0.949, 3.263, 2.048], [4.578, 6.853, 13.584], [6.116, 9.429, 2.209], [9.197, 11.475, 3.392], [10.754, 5.588, 6.805], [7.002, 4.564, 5.512], [12.799, 3.876, 3.916], [2.975, 4.673, 5.078], [10.944, 8.025, 9.734], [14.484, 2.394, 11.225], [0.503, 0.109, 3.117], [1.852, 8.522, 12.071], [11.94, 13.843, 11.828], [2.217, 5.164, 10.793], [13.31, 9.704, 3.448], [4.455, 8.375, 10.21], [1.976, 10.698, 2.49], [13.75, 10.515, 10.565], [2.894, 0.019, 4.03], [0.147, 6.456, 3.302]], "Se": [[2.063, 6.536, 13.348], [6.956, 11.011, 10.78], [8.214, 2.373, 0.191], [3.945, 9.76, 12.164], [8.504, 6.373, 6.172], [0.238, 8.608, 1.993], [13.459, 2.937, 13.77]], "Te": [[13.501, 12.174, 2.075], [11.897, 3.196, 6.469], [8.672, 13.975, 2.722], [14.324, 5.019, 10.21], [0.421, 2.468, 4.555], [5.476, 9.037, 7.864], [4.297, 12.624, 3.45], [9.999, 2.566, 11.694], [3.875, 13.486, 11.25], [9.802, 1.163, 6.181], [2.255, 2.598, 11.956], [3.461, 0.008, 6.677], [6.628, 11.193, 0.365], [11.135, 6.235, 3.201], [9.134, 9.148, 8.321], [10.448, 5.483, 9.394], [4.763, 4.265, 14.704], [12.343, 13.11, 8.479], [14.62, 13.17, 5.676], [14.515, 14.025, 12.178], [13.8, 4.696, 0.935], [8.088, 5.895, 12.648], [1.163, 11.423, 9.344], [1.496, 1.183, 0.737], [11.666, 2.043, 2.319], [4.711, 1.919, 3.488], [8.059, 13.473, 12.404], [5.349, 5.996, 11.009], [7.354, 14.427, 8.753], [14.469, 9.67, 12.961], [12.001, 7.458, 13.897], [7.08, 10.356, 4.478], [10.243, 5.25, 14.595], [3.717, 8.619, 2.493], [4.346, 11.517, 7.5], [7.494, 13.908, 5.982], [11.199, 0.723, 9.91], [2.911, 4.149, 8.154], [0.451, 1.177, 8.545], [5.24, 0.241, 0.248], [1.266, 6.718, 5.828], [11.38, 14.427, 14.382], [1.982, 7.938, 9.484], [13.318, 8.597, 8.839], [10.054, 10.08, 1.339], [5.136, 6.333, 5.247], [6.642, 2.891, 7.466], [10.801, 11.357, 5.455], [2.493, 5.349, 2.338], [7.583, 7.275, 1.741], [12.2, 7.405, 5.503], [0.363, 10.446, 5.381], [2.281, 11.67, 14.588], [6.14, 2.215, 11.338], [7.849, 3.575, 3.311], [10.374, 8.866, 12.183]]}}, "run_times": ["melt and quench on a learned NEP in LAMMPS, and an anneal on PET-MAD-S 1.6, 6 runs (100 atoms): 775 to 1,205 s each on 4 vCPUs (AMD EPYC).", "r²SCAN+rVV10 relaxation in VASP, 6 runs (100 atoms): 606 to 1,478 s each on 16 vCPUs (AMD EPYC, Intel Xeon).", "r²SCAN response to a field in VASP, 4 runs (100 atoms): 1,554 to 3,648 s each on 16 vCPUs (AMD EPYC).", "r²SCAN+rVV10 force constants in VASP, 4 runs (100 atoms): 397 to 776 s each on 16 vCPUs (AMD EPYC, Intel Xeon).", "r²SCAN+rVV10 elastic constants in VASP, 6 runs (100 atoms): 849 to 1,468 s each on 16 vCPUs (AMD EPYC, Intel Xeon).", "HSE06 levels in VASP, 4 runs (100 atoms): 154 to 304 s each on 16 vCPUs (AMD EPYC).", "r²SCAN optical spectrum in VASP, 4 runs (100 atoms): 448 to 822 s each on 16 vCPUs (AMD EPYC)."]}